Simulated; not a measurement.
{"formula": "AuSn", "space_group": "Pnma", "property": "Mössbauer parameters", "of": {"nucleus": "197Au"}, "method": {"name": "r²SCAN", "program": "dft", "known_error": "Those of linear gold(I) were 11 to 38% too small, and those of square-planar gold(III) up to 1.9 mm/s off, most of all where the measured one is near zero."}, "notes": ["Spin–orbit coupling is left out, which can move the gradients at and beside Au and Sn. In our tests it moved some heavy elements' by next to nothing, and Bi's in Bi₂Se₃ by over half.", "The line was fitted to shifts from −1.47 to +2.45 mm/s, so one outside that range may be further off."], "values": {"sites": {"Au": {"isomer_shift_mm_per_s": null, "quadrupole_splitting_mm_per_s": 1.03, "Vzz_1e21_V_per_m2": 9.51, "asymmetry": 0.37, "Vzz_axis": "along b"}}}, "structure": {"cell": {"a": 8.609, "b": 3.639, "c": 5.614}, "sites": [["Au", "4c", 0.0908, 0.25, 0.1654], ["Sn", "4c", 0.1516, 0.25, 0.6585]], "relaxed_in": "r²SCAN", "starting_structure": "a calculated one from the Alexandria database"}, "ground_state": {"method": "r²SCAN", "program": "dft", "energy_above_hull_meV_per_atom": 32, "magnetic_order": "none"}, "notes_on_the_results": {"notes": ["The parameters are for atoms at rest. Velocities are for the γ ray of 77.3 keV. The splitting has the sign of eQVzz, for the ground level's tabulated quadrupole moment Q of +547 mb (Stone, IAEA, INDC(NDS)-0833, 2021).", "At Au the isomer shift comes out as +3.45 mm/s.", "By Löwdin's projections in the DFT code, Au's d orbitals hold 9.64 electrons, and dxy + dx²−y² − (dxz + dyz)/2 − dz² is −0.03, with z along the axis of Vzz. These counts move charge from anions to cations, so they compare only between sites with like neighbours, and to about 0.03 electron. A positive imbalance makes Vzz more positive, but uneven p orbitals, which aren't counted, often outweigh it.", "The isomer shift is against a source in Pt, from the density at the nucleus by a straight line that is fitted to the measured shifts of 12 sites. It misses those by nearly a fifth of their range, so the shift isn't given as a value.", "The remaining notes are on the crystal's structure and ground state.", "The crystal lies 32 meV per atom above another structure of this formula, a measured one (COD 1510301) in space group P6_3/mmc."]}, "run_times": {"this_property": ["r²SCAN single point with electric field gradients (8 atoms, 2,240 k-points): 95 s on 4 vCPUs (Intel Xeon).", "r²SCAN single point with electric field gradients on a coarser k-mesh as a check (8 atoms, 1,040 k-points): 69 s on 4 vCPUs (Intel Xeon).", "r²SCAN single point (8 atoms, 480 k-points): 25 s on 4 vCPUs (AMD EPYC).", "Together these used 13 vCPU-minutes."]}}